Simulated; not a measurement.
{"material": "amorphous As₃₁Te₆₉", "nominal_atomic_percent": {"As": 31.0, "Te": 69.0}, "how_its_cells_were_made": "A learned potential (a NEP) cooled 6 melts of about 100 atoms (starting temperature 1200 K) at 0.7 K/ps, under 0.3 GPa, and another, PET-MAD, annealed them. VASP, in r²SCAN+rVV10 without spin, then relaxed each glass's atoms and volume at 0 K. The melts were cooled under a load, which was chosen to bring six trial glasses near their measured densities. So fast a quench leaves more disorder than a real glass has, and the composition may really crystallise or unmix.", "cell": "Number 4 of 6. One cell's values scatter about the glass's.", "atoms_in_the_cell": {"As": 32, "Te": 71}, "structure": {"method": "A learned potential's quench, last relaxed in r²SCAN+rVV10 by our DFT code.", "cubic_cell_side_angstrom": 15.217, "positions_angstrom": {"As": [[4.66, 14.39, 3.49], [10.24, 6.9, 14.43], [14.31, 2.97, 8.37], [11.29, 14.94, 14.98], [5.62, 5.46, 10.49], [4.75, 6.67, 5.57], [3.91, 11.65, 12.73], [2.21, 6.47, 8.09], [2.38, 5.84, 5.71], [7.7, 1.03, 3.23], [10.26, 10.83, 4.78], [10.04, 0.59, 13.01], [1.51, 4.33, 13.7], [2.97, 3.38, 8.94], [1.03, 13.38, 14.31], [5.33, 3.11, 9.78], [10.49, 4.46, 8.05], [13.53, 2.63, 6.06], [8.86, 2.55, 7.6], [9.33, 2.7, 4.11], [11.83, 0.98, 6.78], [1.64, 8.97, 12.82], [7.82, 8.44, 3.24], [3.47, 3.15, 12.75], [11.7, 4.28, 5.85], [4.72, 0.02, 5.82], [12.42, 13.28, 13.45], [12.03, 9.96, 12.23], [12.73, 12.29, 7.04], [5.53, 3.12, 0.61], [2.16, 12.09, 2.52], [3.84, 1.69, 14.71]], "Te": [[10.61, 7.76, 11.97], [3.35, 13.22, 0.46], [11.49, 11.79, 2.68], [1.37, 15.15, 5.76], [11.74, 8.55, 7.97], [11.3, 8.77, 0.69], [4.76, 13.03, 7.24], [2.95, 3.34, 6.28], [14.71, 5.59, 8.33], [1.39, 6.79, 11.45], [14.68, 9.92, 0.54], [7.68, 9.89, 1.12], [4.63, 8.25, 3.46], [13.31, 6.36, 6.01], [2.92, 12.3, 10.29], [7.6, 7.63, 14.53], [14.61, 12.67, 0.99], [8.59, 1.76, 10.09], [11.64, 15.09, 4.34], [11.98, 14.93, 11.44], [7.46, 4.61, 4.43], [7.64, 8.6, 7.76], [13.45, 5.29, 14.35], [1.2, 0.73, 11.78], [7.46, 5.87, 1.68], [13.92, 12.41, 4.53], [4.98, 5.32, 13.08], [7.36, 14.85, 5.43], [13.49, 14.54, 8.0], [4.63, 5.8, 1.66], [13.96, 9.57, 4.32], [10.69, 3.09, 13.38], [13.63, 0.98, 2.73], [15.16, 0.51, 14.52], [4.21, 9.09, 12.34], [2.09, 15.01, 3.04], [5.58, 0.21, 13.17], [9.2, 13.67, 0.77], [2.03, 9.43, 1.52], [4.67, 8.42, 7.53], [1.09, 3.04, 0.81], [12.68, 3.53, 2.2], [6.47, 12.2, 12.88], [1.39, 8.98, 4.38], [7.75, 11.13, 4.04], [1.37, 5.56, 2.09], [7.81, 10.83, 9.28], [0.67, 11.08, 11.36], [5.39, 2.35, 3.13], [1.47, 8.91, 7.67], [15.14, 3.18, 11.9], [6.49, 3.75, 7.5], [2.34, 0.86, 9.07], [1.13, 12.48, 6.26], [12.05, 3.0, 9.65], [8.04, 3.93, 13.32], [4.42, 11.74, 3.91], [7.44, 0.56, 0.06], [11.4, 10.74, 9.75], [10.35, 11.64, 13.33], [9.11, 6.47, 5.73], [5.46, 14.62, 9.42], [10.07, 3.01, 1.59], [10.46, 7.52, 3.21], [13.83, 6.73, 11.98], [7.52, 9.82, 11.9], [8.29, 14.27, 9.68], [10.23, 12.91, 6.47], [8.25, 5.24, 10.85], [14.09, 6.84, 1.31], [14.2, 9.62, 9.16]]}}, "density": {"method": "The volume that VASP's r²SCAN+rVV10 gave after the learned potential's quench.", "known_error": "It was about 4% under the measured density in 32 chalcogenide glasses and films.", "g_per_cm3": 5.4}, "thermal_conductivity": {"method": "Calculated by the harmonic theory of Allen and Feldman, in r²SCAN+rVV10 without spin, by our plane-wave PAW DFT code. That relaxed the cell's atoms again at its volume, to 0.003 eV/Å, and found its force constants by perturbation theory, at 300 eV and Γ. They were interpolated to 4×4×4 wavevectors. The long-ranged forces of the Born charges are left out in this cell, and the levels there are smeared by 0.05 eV. A mode's diffusivity sums its couplings to the others by the heat flux, and we gave that sum's delta function a Gaussian's standard deviation of 0.27 meV, which is four spacings of the lower half of the modes. The modes have Bose–Einstein statistics, and the structure is frozen at every temperature. Anharmonicity, the long free paths of sound waves, any electrons' heat and a film's interfaces are left out.", "known_error": "It usually reads low, and it failed its check on changes. For about 35 chalcogenide glasses and films at room temperature, it gave a median of about 0.75 of the measured value, and 0.6 to 1.15 for eight in ten. Most bulk selenides read about 0.7, as did Ge₂Sb₂Te₅, the best-measured film, while one laboratory's films and two Te-rich glasses mostly read high. It followed the changes among bulk Ge–Ga–Se glasses, but among like tellurides it did worse than assuming none. Other temperatures are unchecked, and many such glasses soften or crystallise below 600 K.", "at_300_k_w_per_m_k": 0.129, "along_x_y_and_z_at_300_k_w_per_m_k": [0.135, 0.13, 0.121], "by_temperature_w_per_m_k": {"100 K": 0.122, "150 K": 0.126, "200 K": 0.128, "250 K": 0.129, "300 K": 0.129, "400 K": 0.129, "500 K": 0.13, "600 K": 0.13}, "notes_on_the_results": {"cautions": ["Its response to a field was very uneven, or off by over 10% by the program's estimate, so it was run again without the field."]}}, "run_times": ["r²SCAN+rVV10 relaxation, perturbation theory with a field and Allen–Feldman sums in our DFT code (103 atoms): 3,761 s on 16 vCPUs (AMD EPYC).", "r²SCAN+rVV10 relaxation, perturbation theory and Allen–Feldman sums in our DFT code (103 atoms): 3,601 s on 16 vCPUs (AMD EPYC)."]}